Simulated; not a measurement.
{"formula": "Y5Au2In", "space_group": "I4/mcm", "property": "relaxed structure and formation energy", "method": {"name": "r²SCAN", "program": "our DFT code", "known_error": "On alloys and other crystals with few anions or none in our tests, it missed measured formation enthalpies by 0.05 eV per atom and volumes by 1.5% on average. Its competing phases and elements may have used any of our builds. Put on one zero, their energies agreed within 0.13 meV per atom in nine of ten, but about one magnetic run in fifty ended in another state."}, "notes": ["A learned potential took the relaxation's first steps, and DFT finished it. No distortion of lower symmetry was looked for, except any that an order of spins or orbitals brings, so the crystal may be unstable against one.", "The values with spin–orbit coupling rest on a further run, with no atom moved and the spins started along c. All the others leave it out. In our tests on six compounds, our DFT code and VASP differed by 0.01 eV per atom on average in the coupling's effect on the formation energy.", "The hull is built from a list of measured and predicted phases of these elements, in the same method. Most of those were relaxed by a learned potential and then loosely by DFT, which in a few left the potential's cell as it was.", "In our tests the cohesive energies of 22 transition metals missed by 0.4 eV per atom on average, and a compound carries its elements' errors in proportion.", "The states at the Fermi level are averaged over about 0.1 eV.", "A label such as Y1 counts that element's sites, in the structure's order.", "The formation energy is relative to hcp Y (ferromagnetic in r²SCAN, unlike the real metal; the moments lower that metal by about 40 meV per Y atom), fcc Au and tetragonal In.", "Our list of phases has no other structure of this formula, so none was compared."], "caution": "Some of these results are doubtful; see the notes after them.", "values": {"formation_energy_eV_per_atom": -0.677, "energy_above_hull_meV_per_atom": 27, "cohesive_energy_eV_per_atom": 4.41, "band_gap_eV": 0.0, "states_at_fermi_level_per_eV_per_atom": 1.17, "unenhanced_sommerfeld_coefficient_mJ_per_K2_per_mol_of_atoms": 2.76, "density_g_per_cm3": 7.34, "volume_Å3_per_atom": 26.95, "magnetic_order": "ferromagnetic", "kind_of_order_is_decided_in_this_method": false, "net_moment_μB_per_formula_unit": 0.59, "formation_energy_with_spin_orbit_eV_per_atom": -0.709, "band_gap_with_spin_orbit_eV": 0.0, "states_at_fermi_level_with_spin_orbit_per_eV_per_atom": 1.08, "dimensions_of_bonding": 3, "is_polar": false, "nearest_neighbours_Å": {"Y–Au": 3.0, "Y–In": 3.32}, "neighbours": {"Y1": "4 Au at 3.14 Å, 2 In at 3.32 Å and 8 Y at 3.56 Å", "Y2": "3 Au (1 at 3.00 and 2 at 3.02 Å), 2 In at 3.36 Å and 7 Y at 3.56 to 3.88 Å", "Au": "8 Y (2 at 3.00, 4 at 3.02 and 2 at 3.14 Å) and 1 Au at 3.05 Å", "In": "10 Y (2 at 3.32 and 8 at 3.36 Å)"}, "lowest_mixture_of_other_formulas": [{"formula": "Y2Au", "space_group": "Pnma", "share_of_atoms": 0.562, "formation_energy_eV_per_atom": -0.709, "structure_is_from": "the Materials Project"}, {"formula": "Y3In2", "space_group": "I4/mcm", "share_of_atoms": 0.312, "formation_energy_eV_per_atom": -0.592, "structure_is_by_analogy": true}, {"formula": "YAu", "space_group": "Cmcm", "share_of_atoms": 0.125, "formation_energy_eV_per_atom": -0.957, "structure_is_from": "the Materials Project"}], "energy_above_that_mixture_meV_per_atom": 27}, "structure": {"cell": {"a": 8.054, "c": 13.293}, "sites": [["Y", "4c", 0, 0, 0], ["Y", "16l", 0.16, 0.66, 0.1407], ["Au", "8h", 0.3661, 0.8661, 0], ["In", "4a", 0, 0, 0.25]], "relaxed_in": "r²SCAN", "before_relaxation": {"source": "a calculated one from the Alexandria database", "space_group": "I4/mcm", "cell": {"a": 8.079, "c": 13.281}, "sites": [["Y", "4c", 0, 0, 0], ["Y", "16l", 0.1575, 0.6575, 0.1437], ["Au", "8h", 0.3646, 0.8646, 0], ["In", "4a", 0, 0, 0.25]]}}, "notes_on_the_results": {"notes": ["The relaxed crystal is itself among the listed phases, one from Alexandria.", "The magnetic order is undecided, since a rougher run with opposed spins, which are slight within the atomic spheres, ended near or below parallel spins and wasn't followed up. DFT often gives a metal weak moments that the real one lacks, so this one's may not be real."]}, "run_times": {"relaxation_and_ground_state": ["The learned potential PET-MAD, first guess at the structure, which DFT may not use (16 atoms): 8 s on 4 vCPUs (AMD EPYC).", "Our DFT code, r²SCAN single point, 7 runs (16 atoms): from 16 s (75 k-points, light settings) to 80 s (75 k-points, spin-polarised, light settings) on 4 vCPUs (Intel Xeon), summing to 6.2 min.", "Our DFT code, r²SCAN single point, 4 runs (spin-polarised): from 16 s (16 atoms, 75 k-points, light settings) to 57 s (16 atoms, 200 k-points) on 16 vCPUs, summing to 2.3 min.", "Our DFT code, r²SCAN relaxation (16 atoms, 5×5×5 k-mesh, spin-polarised, 5 steps): 54 s on 16 vCPUs (Intel Xeon).", "Our DFT code, r²SCAN single point with band energies (16 atoms, 200 k-points, bands at 59 k-points, spin-polarised): 67 s on 16 vCPUs (Intel Xeon).", "Our DFT code, r²SCAN single point with density of states (16 atoms, 75 k-points, 600-point k-mesh for the density of states, spin-polarised): 17 s on 16 vCPUs (AMD EPYC).", "Our DFT code, r²SCAN+SOC single point with density of states (16 atoms, 75 k-points, 600-point k-mesh for the density of states): 2.2 min on 16 vCPUs (Intel Xeon).", "Together these used 2.2 vCPU-hours."]}}